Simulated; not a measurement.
{"material": "amorphous SiO₂/largely crystalline HfO₂ with an oxide layer of 50% Be and 50% Cs", "family": "dipole layers between amorphous silica and largely crystalline hafnia", "design": {"dopant": "Cs", "codopant": "Be", "share": 50}, "added_cations_1e14_per_cm2": {"Be": 3.63, "Cs": 3.63}, "method": "Learned potentials made this structure. NEP89 quenched the two films, and PET-MAD relaxed them, and then, with every mass set to 25 u, melted the middle of the stack at 5000 K, held it at 3200 K for 4.5 ps, cooled it to 1400 K in 9 ps and then to 100 K, and relaxed it. r²SCAN at 500 eV (PAW, Γ point, dipole correction) then relaxed it for up to 12 steps, towards 0.12 eV/Å. Atoms tagged 0 stayed where the potentials put them, and those tagged 2 moved as one body. The undoped stacks' and crystalline oxides' values were calculated beforehand in the DFT code, with the same PAW files. A threshold shift is the vacuum step of a blank, which is the same stack with a layer of HfO₂, less this stack's.", "check_against_measurements": "This method missed its check: for six elements, differences between mean shifts were 0.32 V off, where 0.25 was allowed and predicting no change gives 0.44. That supports a large change's direction, and not its size. The other quantities are unchecked. No measured shift was compared for Be. No measured shift was compared for Cs.", "limits": "There is no silicon channel, gate metal or fixed charge, and the layer was put at the interface by hand. The potentials have no explicit long-range electrostatics. PET-MAD's energies favour large dipoles more than r²SCAN's do, so it probably exaggerates differences between layers. The slab's free faces can set its gap. The melt's height is fixed by an assumed volume for each oxide, which the added thickness mostly repeats.", "note": "This is one small glass. Its step scatters from glass to glass by 0.6 to 1.2 V, depending on the layer, so only the mean of many is a prediction. A state's shares are as the DFT code divides it among the atoms, and another division would give other shares.", "zero_of_the_shifts": "The blank only adds HfO₂ to HfO₂, which should shift nothing, yet its vacuum step lies 0.26 ± 0.05 V from that of the stack with no layer, for an unknown cause. So the zero of these shifts is unsure by about that much, and those from the blank were mostly more negative than the measured ones.", "threshold_shift_of_all_cells_V": {"mean": -1.373, "standard_error": 0.101, "cells": 124, "mean_from_the_stack_with_no_layer": -1.105}, "r2SCAN": {"vacuum_step_hafnia_less_silica_eV": -0.446, "slab_gap_eV": 3.883, "highest_filled_state_shares": {"O": 0.94, "Si": 0.04, "Hf": 0.0, "Cs": 0.01, "Be": 0.0}, "lowest_empty_state_shares": {"O": 0.43, "Si": 0.02, "Hf": 0.53, "Cs": 0.02, "Be": 0.01}, "threshold_shift_V": -1.939, "largest_force_left_eV_per_angstrom": 0.043, "dopants": {"Be": {"effective_coordination_number": 3.36, "oxygen_bond_angstrom": 1.59, "share_of_its_oxygens_on_Si": 0.67, "share_of_its_oxygens_on_Hf": 0.58}, "Cs": {"effective_coordination_number": 5.2, "oxygen_bond_angstrom": 3.126, "share_of_its_oxygens_on_Si": 0.68, "share_of_its_oxygens_on_Hf": 0.5}}, "Si_O_Si_bridges": 42, "oxygens_on_one_Si": 12, "O_O_bonds": 0}, "structure_from_the_learned_potentials": {"cell_angstrom": [10.5, 10.5, 29.0], "elements": "O Si Si Si O O O Si O O O Si Si O Si O Si Si Si O Si O O Si O O O Si Si O O O O O Si O O Si O O Si O O O O Si O O Si O O O O Si O Si O O O Si Si O O Si O O O O O O O O Hf O O Hf O O O O Hf O O Hf Hf O Hf O O O Hf O Hf O O O O O Hf O Hf O O O Hf O O Hf O O Hf Hf O O Hf O O O O Hf Hf O O O O Hf O Hf O O Hf O O O Hf O O O Hf O Hf O O Hf Cs O Cs O Be Be O Be O Be O Cs O Cs", "tags": "11100011111001000110111001011001110001011000001100101011000001110010000121212211121221122211111221212111221211112122221122111122221211222222112111111111111111", "positions_angstrom": [[1.619, 5.354, 16.606], [5.246, 5.102, 10.779], [6.534, 7.143, 9.22], [1.159, 3.825, 5.989], [6.919, 7.622, 6.005], [6.469, 1.469, 6.226], [10.318, 4.06, 9.922], [7.707, 1.969, 11.977], [1.184, 2.346, 11.475], [7.869, 0.419, 11.356], [5.213, 8.027, 13.076], [8.874, 3.632, 6.315], [10.361, 4.846, 8.49], [0.615, 8.973, 16.34], [3.841, 4.795, 5.793], [1.033, 4.197, 7.576], [7.846, 0.888, 6.904], [7.099, 0.904, 9.955], [5.66, 1.848, 14.401], [4.77, 3.497, 5.394], [4.913, 7.899, 11.51], [9.905, 1.357, 9.81], [1.155, 10.275, 10.772], [8.081, 8.376, 6.889], [1.217, 0.791, 8.226], [6.612, 5.696, 10.014], [1.856, 8.238, 7.407], [5.574, 7.132, 14.434], [0.362, 0.079, 9.383], [8.982, 2.022, 6.608], [10.392, 9.069, 8.859], [5.608, 4.481, 12.181], [4.849, 0.596, 13.855], [9.158, 2.741, 11.971], [2.26, 1.358, 7.123], [3.602, 4.779, 7.392], [3.718, 9.927, 8.616], [10.255, 2.648, 10.762], [2.317, 4.683, 5.201], [7.064, 2.032, 13.452], [2.113, 8.735, 15.815], [7.567, 8.204, 8.448], [1.594, 2.268, 5.974], [10.159, 4.002, 5.363], [4.715, 6.122, 5.471], [6.066, 3.047, 6.277], [3.869, 9.092, 11.121], [5.668, 0.239, 9.9], [0.318, 7.854, 7.882], [0.245, 6.421, 8.656], [3.357, 1.107, 10.697], [8.157, 9.908, 6.348], [2.274, 0.472, 13.086], [4.162, 3.597, 8.335], [6.963, 2.444, 10.564], [4.154, 10.34, 10.1], [7.372, 3.883, 5.753], [3.384, 2.216, 7.936], [7.768, 0.681, 8.489], [3.17, 9.232, 7.24], [5.41, 7.195, 6.481], [4.288, 4.124, 9.853], [6.122, 8.128, 10.446], [2.022, 0.937, 11.605], [5.585, 6.609, 7.996], [2.811, 0.039, 6.347], [4.83, 3.223, 14.346], [9.612, 7.793, 6.762], [8.996, 4.578, 7.637], [4.389, 8.449, 6.549], [5.712, 3.369, 7.849], [7.088, 6.787, 14.528], [4.258, 10.497, 23.371], [1.962, 0.13, 18.281], [5.73, 10.498, 21.986], [3.402, 0.022, 19.63], [2.966, 8.755, 23.743], [8.251, 6.996, 21.791], [5.092, 7.418, 18.488], [7.03, 8.807, 20.06], [0.595, 8.928, 18.376], [8.254, 3.497, 21.792], [2.936, 10.023, 15.386], [4.258, 3.498, 23.373], [6.842, 5.25, 22.277], [6.087, 1.652, 15.976], [0.639, 5.034, 18.35], [5.726, 6.999, 21.983], [0.159, 1.747, 23.794], [0.159, 8.749, 23.796], [6.073, 1.523, 17.969], [2.888, 8.001, 17.254], [8.372, 3.453, 19.65], [7.062, 1.707, 20.089], [1.921, 5.37, 19.967], [3.005, 10.499, 21.785], [5.406, 8.746, 23.799], [1.912, 8.598, 19.98], [9.51, 3.497, 23.374], [4.508, 5.812, 14.301], [1.592, 5.252, 22.272], [1.98, 1.753, 20.248], [10.443, 6.951, 18.302], [2.241, 7.508, 14.775], [1.596, 1.75, 22.27], [0.474, 7.001, 21.981], [4.44, 5.214, 19.797], [6.846, 1.748, 22.279], [4.382, 8.813, 20.348], [9.628, 5.102, 19.86], [6.005, 5.452, 18.382], [8.68, 6.899, 19.614], [5.73, 3.499, 21.986], [7.117, 5.229, 20.177], [1.594, 8.75, 22.269], [0.479, 10.5, 21.98], [0.157, 5.249, 23.796], [5.404, 5.249, 23.799], [4.929, 7.799, 15.814], [3.279, 3.532, 19.727], [9.508, 6.998, 23.373], [8.256, 10.492, 21.793], [9.894, 3.354, 18.034], [4.88, 9.924, 18.177], [4.376, 1.881, 19.197], [8.438, 10.489, 19.662], [3.003, 3.5, 21.789], [9.513, 10.496, 23.372], [8.217, 5.25, 23.747], [8.219, 1.75, 23.748], [3.31, 6.187, 16.005], [2.963, 5.254, 23.742], [9.969, 0.132, 18.188], [6.882, 3.489, 18.156], [6.844, 8.748, 22.276], [2.999, 7.008, 21.787], [0.478, 3.5, 21.981], [2.967, 1.751, 23.742], [4.255, 7.0, 23.372], [5.407, 1.748, 23.799], [3.435, 7.114, 19.779], [7.64, 6.528, 17.978], [8.217, 8.748, 23.749], [0.579, 1.736, 18.732], [8.176, 9.361, 15.431], [1.949, 3.316, 18.282], [1.376, 7.436, 12.007], [4.529, 5.042, 17.09], [3.449, 0.05, 14.038], [4.996, 4.491, 13.561], [9.626, 1.787, 20.092], [5.623, 8.776, 19.325], [9.581, 8.764, 19.8], [4.562, 8.472, 17.266], [4.282, 6.448, 11.084], [8.38, 4.479, 15.322], [7.443, 0.194, 17.97], [2.167, 2.497, 15.414]]}, "structure_after_r2SCAN": {"cell_angstrom": [10.5, 10.5, 29.0], "elements": "O Si Si Si O O O Si O O O Si Si O Si O Si Si Si O Si O O Si O O O Si Si O O O O O Si O O Si O O Si O O O O Si O O Si O O O O Si O Si O O O Si Si O O Si O O O O O O O O Hf O O Hf O O O O Hf O O Hf Hf O Hf O O O Hf O Hf O O O O O Hf O Hf O O O Hf O O Hf O O Hf Hf O O Hf O O O O Hf Hf O O O O Hf O Hf O O Hf O O O Hf O O O Hf O Hf O O Hf Cs O Cs O Be Be O Be O Be O Cs O Cs", "tags": "11100011111001000110111001011001110001011000001100101011000001110010000121212211121221122211111221212111221211112122221122111122221211222222112111111111111111", "positions_angstrom": [[1.764, 5.227, 16.32], [5.316, 5.071, 10.744], [6.553, 7.128, 9.203], [1.159, 3.825, 5.989], [6.919, 7.622, 6.005], [6.469, 1.469, 6.226], [10.341, 4.067, 9.92], [7.739, 1.988, 11.926], [1.209, 2.331, 11.459], [7.904, 0.428, 11.334], [5.324, 8.025, 13.014], [8.874, 3.632, 6.315], [10.361, 4.846, 8.49], [0.807, 8.842, 16.1], [3.841, 4.795, 5.793], [1.033, 4.197, 7.576], [7.846, 0.888, 6.904], [7.105, 0.889, 9.95], [5.669, 1.784, 14.255], [4.77, 3.497, 5.394], [4.943, 7.87, 11.481], [9.914, 1.367, 9.791], [1.157, 10.266, 10.748], [8.081, 8.376, 6.889], [1.217, 0.791, 8.226], [6.668, 5.679, 9.971], [1.856, 8.238, 7.407], [5.76, 7.063, 14.291], [0.357, 0.079, 9.373], [8.982, 2.022, 6.608], [10.392, 9.069, 8.859], [5.739, 4.397, 12.098], [4.917, 0.553, 13.59], [9.187, 2.759, 11.944], [2.26, 1.358, 7.123], [3.602, 4.779, 7.392], [3.718, 9.927, 8.616], [10.285, 2.647, 10.742], [2.317, 4.683, 5.201], [7.106, 2.052, 13.392], [2.323, 8.627, 15.625], [7.567, 8.204, 8.448], [1.594, 2.268, 5.974], [10.159, 4.002, 5.363], [4.715, 6.122, 5.471], [6.066, 3.047, 6.277], [3.877, 9.045, 11.094], [5.685, 0.205, 9.908], [0.318, 7.854, 7.882], [0.245, 6.421, 8.656], [3.372, 1.088, 10.672], [8.157, 9.908, 6.348], [2.294, 0.404, 13.034], [4.162, 3.597, 8.335], [6.991, 2.44, 10.512], [4.169, 10.312, 10.102], [7.372, 3.883, 5.753], [3.384, 2.216, 7.936], [7.768, 0.681, 8.489], [3.17, 9.232, 7.24], [5.41, 7.195, 6.481], [4.303, 4.12, 9.846], [6.142, 8.113, 10.416], [2.037, 0.911, 11.571], [5.585, 6.609, 7.996], [2.811, 0.039, 6.347], [4.797, 3.137, 14.202], [9.612, 7.793, 6.762], [8.996, 4.578, 7.637], [4.389, 8.449, 6.549], [5.712, 3.369, 7.849], [7.28, 6.717, 14.274], [4.457, 10.37, 23.111], [2.146, -0.004, 18.04], [5.929, 10.371, 21.726], [3.581, -0.11, 19.394], [3.164, 8.627, 23.484], [8.45, 6.869, 21.532], [5.304, 7.295, 18.282], [7.221, 8.687, 19.804], [0.781, 8.79, 18.144], [8.453, 3.37, 21.533], [3.154, 9.923, 15.245], [4.457, 3.37, 23.114], [7.041, 5.123, 22.018], [6.094, 1.538, 15.804], [0.82, 4.895, 18.105], [5.924, 6.871, 21.724], [0.358, 1.62, 23.534], [0.358, 8.621, 23.537], [6.235, 1.404, 17.785], [3.069, 7.863, 17.062], [8.573, 3.323, 19.39], [7.252, 1.582, 19.826], [2.126, 5.239, 19.687], [3.204, 10.371, 21.526], [5.605, 8.619, 23.54], [2.109, 8.473, 19.73], [9.709, 3.37, 23.115], [4.71, 5.742, 14.163], [1.791, 5.124, 22.012], [2.168, 1.632, 19.986], [10.634, 6.815, 18.054], [2.481, 7.423, 14.562], [1.794, 1.622, 22.011], [0.673, 6.873, 21.722], [4.648, 5.086, 19.593], [7.044, 1.62, 22.02], [4.572, 8.684, 20.129], [9.835, 4.962, 19.607], [6.193, 5.329, 18.17], [8.878, 6.765, 19.358], [5.929, 3.371, 21.727], [7.329, 5.11, 19.918], [1.793, 8.623, 22.01], [0.678, 10.372, 21.721], [0.356, 5.122, 23.537], [5.602, 5.122, 23.54], [5.166, 7.706, 15.676], [3.464, 3.419, 19.469], [9.707, 6.871, 23.114], [8.455, 10.364, 21.534], [10.071, 3.218, 17.768], [5.076, 9.791, 17.97], [4.555, 1.753, 18.982], [8.625, 10.359, 19.397], [3.202, 3.373, 21.53], [9.712, 10.368, 23.113], [8.416, 5.123, 23.488], [8.418, 1.623, 23.489], [3.472, 6.071, 15.838], [3.162, 5.126, 23.483], [10.156, -0.001, 17.938], [7.066, 3.376, 17.908], [7.043, 8.621, 22.017], [3.198, 6.88, 21.528], [0.677, 3.373, 21.722], [3.166, 1.623, 23.483], [4.454, 6.872, 23.112], [5.606, 1.62, 23.54], [3.642, 6.989, 19.545], [7.834, 6.395, 17.722], [8.416, 8.62, 23.49], [0.766, 1.6, 18.489], [8.355, 9.323, 15.21], [2.133, 3.187, 18.021], [1.258, 7.4, 11.972], [4.668, 4.919, 16.921], [3.55, -0.017, 13.89], [5.101, 4.404, 13.462], [9.814, 1.66, 19.837], [5.804, 8.656, 19.112], [9.769, 8.632, 19.549], [4.787, 8.363, 17.082], [4.35, 6.402, 11.078], [8.504, 4.399, 15.156], [7.626, 0.094, 17.707], [2.08, 2.418, 15.165]]}, "run_times": ["melt and quench of 2 cells with the learned potential PET-MAD, 64 runs (158 atoms): 2,095 to 4,221 s each on 4 vCPUs (AMD EPYC, Intel Xeon).", "r²SCAN relaxation, 125 runs (158 atoms): 93 to 1,151 s each on 16 vCPUs (AMD EPYC, Intel Xeon).", "HSE06 single point, 4 runs (158 atoms): 336 to 896 s each on 16 vCPUs (AMD EPYC, Intel Xeon)."]}